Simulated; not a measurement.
{"formula": "ThAl", "space_group": "Cmcm", "property": "a calculation that gave no result", "of": {"calculation": "magnetocrystalline anisotropy", "settings": {"functional": "r2SCAN", "self-consistent": false}}, "method": {"name": "magnetocrystalline anisotropy, for the crystal as relaxed in r²SCAN", "program": "dft"}, "caution": "The crystal's structure or ground state is in some doubt; see the notes after the results.", "structure": {"cell": {"a": 4.455, "b": 11.514, "c": 4.213}, "sites": [["Th", "4c", 0, 0.144, 0.25], ["Al", "4c", 0, 0.4306, 0.25]], "relaxed_in": "r²SCAN", "starting_structure": "a calculated one from the Materials Project"}, "ground_state": {"method": "r²SCAN", "program": "dft", "energy_above_hull_meV_per_atom": 14, "magnetic_order": "antiferromagnetic"}, "notes_on_the_results": {"notes": ["The anisotropy is not settled, since the spins' response to spin–orbit coupling could not be solved.", "The remaining notes are on the crystal's structure and ground state.", "DFT often gives a metal weak moments that the real one lacks, so this one's may not be real."]}, "run_times": {"this_calculation": ["r²SCAN single point with force-theorem magnetic anisotropy, stopped by an error, 2 runs (8 atoms, 216 k-points, spin-polarised): 25 to 61 s each on 16 vCPUs (AMD EPYC)."]}}